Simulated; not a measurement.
{"material": "amorphous SiO₂/largely crystalline HfO₂ with an oxide layer of 75% Th and 25% Mo", "family": "dipole layers between amorphous silica and largely crystalline hafnia", "design": {"dopant": "Mo", "codopant": "Th", "share": 75}, "added_cations_1e14_per_cm2": {"Mo": 1.81, "Th": 5.44}, "method": "Learned potentials made this structure. NEP89 quenched the two films, and PET-MAD relaxed them, and then, with every mass set to 25 u, melted the middle of the stack at 5000 K, held it at 3200 K for 4.5 ps, cooled it to 1400 K in 9 ps and then to 100 K, and relaxed it. r²SCAN at 500 eV (PAW, Γ point, dipole correction) then relaxed it for up to 12 steps, towards 0.12 eV/Å. Atoms tagged 0 stayed where the potentials put them, and those tagged 2 moved as one body. The undoped stacks' and crystalline oxides' values were calculated beforehand in the DFT code, with the same PAW files. A threshold shift is the vacuum step of a blank, which is the same stack with a layer of HfO₂, less this stack's.", "check_against_measurements": "This method missed its check: for six elements, differences between mean shifts were 0.32 V off, where 0.25 was allowed and predicting no change gives 0.44. That supports a large change's direction, and not its size. The other quantities are unchecked. No measured shift was compared for Mo. No measured shift was compared for Th.", "limits": "There is no silicon channel, gate metal or fixed charge, and the layer was put at the interface by hand. The potentials have no explicit long-range electrostatics. PET-MAD's energies favour large dipoles more than r²SCAN's do, so it probably exaggerates differences between layers. The slab's free faces can set its gap. The melt's height is fixed by an assumed volume for each oxide, which the added thickness mostly repeats.", "note": "This is one small glass. Its step scatters from glass to glass by 0.6 to 1.2 V, depending on the layer, so only the mean of many is a prediction. A state's shares are as the DFT code divides it among the atoms, and another division would give other shares.", "zero_of_the_shifts": "The blank only adds HfO₂ to HfO₂, which should shift nothing, yet its vacuum step lies 0.26 ± 0.05 V from that of the stack with no layer, for an unknown cause. So the zero of these shifts is unsure by about that much, and those from the blank were mostly more negative than the measured ones.", "threshold_shift_of_all_cells_V": {"mean": -0.302, "standard_error": 0.068, "cells": 125, "mean_from_the_stack_with_no_layer": -0.033}, "r2SCAN": {"vacuum_step_hafnia_less_silica_eV": -0.713, "slab_gap_eV": 3.342, "highest_filled_state_shares": {"O": 0.95, "Si": 0.0, "Hf": 0.04, "Th": 0.0, "Mo": 0.0}, "lowest_empty_state_shares": {"O": 0.39, "Si": 0.0, "Hf": 0.0, "Th": 0.07, "Mo": 0.54}, "threshold_shift_V": -0.67, "largest_force_left_eV_per_angstrom": 0.794, "dopants": {"Mo": {"effective_coordination_number": 3.93, "oxygen_bond_angstrom": 1.794, "share_of_its_oxygens_on_Si": 0.0, "share_of_its_oxygens_on_Hf": 0.22}, "Th": {"effective_coordination_number": 5.63, "oxygen_bond_angstrom": 2.317, "share_of_its_oxygens_on_Si": 0.28, "share_of_its_oxygens_on_Hf": 0.45}}, "Si_O_Si_bridges": 44, "oxygens_on_one_Si": 8, "O_O_bonds": 0}, "structure_from_the_learned_potentials": {"cell_angstrom": [10.5, 10.5, 30.0], "elements": "O O O O O O O O Si O Si O O O Si O Si O O Si O Si O O Si Si Si O O O Si O O O Si O Si O O O Si O O O O O O O O Si Si Si Si O Si O O O O Si O O Si O Si O Si O O O Si Si Hf O O Hf Hf O O O O Hf O O O O O Hf O Hf O O O O Hf O O Hf O Hf O Hf O O O O O O Hf O O O O Hf Hf Hf O Hf O O Hf O O O Hf O Hf O O O Hf Hf O O Hf O Hf O O O Hf O Hf O O Th O O Mo O O O O Th O O O O Th O O O Th Th Mo O O O O Th", "tags": "00101010110110110010100000011110010101010110100010100010111100111010101121212222121221211112112121121212221122221211212211212212212211211112121111111111111111111111111111", "positions_angstrom": [[5.346, 7.885, 5.569], [6.791, 5.822, 5.97], [8.979, 8.818, 12.329], [0.037, 2.566, 6.785], [2.483, 7.034, 11.865], [3.437, 4.273, 8.204], [9.223, 6.05, 12.173], [1.665, 0.792, 5.817], [1.904, 10.286, 12.219], [6.25, 9.618, 13.085], [1.586, 2.216, 6.579], [7.311, 5.187, 9.99], [0.616, 9.697, 11.417], [2.336, 8.826, 7.315], [7.408, 10.108, 9.419], [1.725, 3.22, 10.078], [7.77, 0.373, 6.418], [4.191, 5.452, 5.946], [8.549, 3.619, 12.144], [1.474, 7.513, 7.792], [4.751, 1.18, 12.204], [8.383, 5.905, 6.239], [7.542, 0.557, 8.013], [5.347, 9.317, 7.766], [9.937, 8.491, 6.029], [5.214, 8.133, 8.88], [2.143, 9.734, 5.954], [3.875, 3.063, 15.669], [1.384, 6.076, 19.054], [4.287, 7.775, 10.112], [9.561, 9.998, 11.382], [5.153, 6.782, 7.965], [8.458, 3.424, 8.104], [3.26, 3.437, 12.177], [2.932, 2.97, 9.019], [1.741, 1.409, 12.103], [5.375, 6.476, 6.368], [7.446, 7.257, 13.44], [8.534, 5.994, 7.864], [5.957, 4.895, 14.099], [9.028, 3.075, 6.606], [6.704, 0.399, 10.681], [9.816, 4.711, 9.995], [8.937, 9.77, 6.119], [2.97, 9.547, 11.202], [9.098, 7.178, 5.492], [3.725, 9.862, 5.513], [1.899, 6.135, 7.012], [8.953, 9.879, 9.892], [8.52, 4.809, 8.975], [6.46, 8.418, 14.194], [2.922, 4.879, 6.773], [5.168, 9.394, 6.137], [10.449, 7.977, 7.484], [9.084, 7.422, 13.143], [0.84, 8.941, 5.25], [6.695, 8.602, 9.516], [9.356, 1.016, 11.918], [9.414, 9.618, 19.124], [1.786, 2.979, 11.685], [6.382, 10.398, 5.704], [2.355, 1.893, 7.966], [2.75, 8.005, 10.628], [4.137, 2.345, 9.9], [8.653, 2.1, 12.902], [8.192, 1.866, 5.91], [4.483, 2.605, 11.474], [2.261, 3.598, 5.981], [1.766, 7.537, 9.399], [8.988, 4.465, 5.755], [9.782, 4.6, 11.607], [6.227, 0.499, 12.247], [3.877, 2.48, 24.325], [6.938, 9.001, 18.799], [2.588, 4.233, 24.695], [8.357, 9.305, 17.186], [1.211, 4.232, 23.225], [0.089, 9.482, 22.928], [7.869, 5.975, 22.734], [7.864, 9.477, 22.734], [7.247, 8.809, 15.547], [3.874, 9.48, 24.325], [9.941, 7.858, 17.364], [5.342, 5.981, 22.927], [5.028, 7.73, 24.746], [4.002, 4.213, 20.786], [2.615, 9.48, 22.742], [5.409, 7.641, 19.541], [9.225, 4.097, 20.74], [0.152, 4.22, 19.277], [6.708, 4.23, 21.075], [7.833, 7.729, 24.686], [6.708, 0.639, 20.857], [4.194, 6.069, 19.091], [1.211, 7.733, 23.227], [1.472, 9.623, 18.951], [2.583, 0.73, 24.696], [2.896, 9.483, 20.539], [1.451, 7.814, 20.995], [3.879, 5.98, 24.323], [9.984, 10.445, 16.556], [6.462, 4.232, 23.22], [9.481, 5.956, 19.138], [10.274, 7.733, 24.75], [5.03, 4.231, 24.747], [2.585, 7.733, 24.698], [3.962, 7.742, 20.983], [1.441, 2.384, 19.155], [9.122, 9.48, 24.318], [2.619, 5.984, 22.741], [0.092, 2.483, 22.929], [5.338, 9.483, 22.93], [4.048, 2.836, 18.61], [9.124, 2.482, 24.318], [8.017, 9.485, 20.644], [5.456, 4.375, 19.326], [5.025, 0.732, 24.749], [2.87, 2.522, 20.596], [7.832, 0.733, 24.682], [10.272, 0.731, 24.746], [0.071, 7.712, 19.382], [8.136, 5.517, 15.86], [7.835, 4.234, 24.695], [9.189, 7.74, 20.86], [6.455, 0.732, 23.217], [7.866, 2.489, 22.734], [0.164, 0.72, 19.648], [0.094, 5.983, 22.934], [10.276, 4.23, 24.748], [3.947, 0.809, 20.451], [1.209, 0.732, 23.225], [9.124, 5.979, 24.32], [1.512, 0.685, 21.135], [6.731, 6.022, 19.219], [6.458, 7.732, 23.216], [6.682, 7.805, 21.125], [2.781, 6.006, 20.577], [10.093, 4.111, 17.271], [1.464, 4.268, 21.008], [2.617, 2.478, 22.743], [8.13, 5.913, 20.642], [5.339, 2.483, 22.929], [7.994, 2.428, 20.582], [9.415, 2.235, 18.981], [2.13, 4.339, 17.264], [0.324, 6.061, 16.237], [4.275, 9.22, 18.957], [5.051, 7.665, 14.326], [6.651, 4.597, 15.753], [2.019, 7.935, 16.083], [9.234, 0.734, 21.049], [10.101, 7.333, 14.337], [5.617, 4.858, 17.149], [9.252, 2.134, 16.511], [7.144, 1.562, 13.062], [1.802, 5.596, 14.728], [3.518, 0.721, 17.164], [7.524, 0.624, 17.311], [1.747, 10.064, 16.392], [0.612, 3.952, 12.246], [5.733, 3.581, 11.558], [1.316, 1.888, 16.355], [6.595, 5.419, 11.994], [2.829, 7.302, 14.038], [2.866, 2.773, 16.989], [9.408, 2.286, 14.278], [2.068, 9.745, 13.751], [6.652, 2.69, 19.048], [7.109, 2.914, 15.863], [5.447, 0.716, 18.581]]}, "structure_after_r2SCAN": {"cell_angstrom": [10.5, 10.5, 30.0], "elements": "O O O O O O O O Si O Si O O O Si O Si O O Si O Si O O Si Si Si O O O Si O O O Si O Si O O O Si O O O O O O O O Si Si Si Si O Si O O O O Si O O Si O Si O Si O O O Si Si Hf O O Hf Hf O O O O Hf O O O O O Hf O Hf O O O O Hf O O Hf O Hf O Hf O O O O O O Hf O O O O Hf Hf Hf O Hf O O Hf O O O Hf O Hf O O O Hf Hf O O Hf O Hf O O O Hf O Hf O O Th O O Mo O O O O Th O O O O Th O O O Th Th Mo O O O O Th", "tags": "00101010110110110010100000011110010101010110100010100010111100111010101121212222121221211112112121121212221122221211212211212212212211211112121111111111111111111111111111", "positions_angstrom": [[5.346, 7.885, 5.569], [6.791, 5.822, 5.97], [8.766, 8.513, 12.091], [0.037, 2.566, 6.785], [2.584, 7.098, 11.886], [3.437, 4.273, 8.204], [8.87, 5.791, 12.262], [1.665, 0.792, 5.817], [1.776, 10.298, 12.071], [5.988, 9.427, 12.826], [1.586, 2.216, 6.579], [7.23, 5.126, 9.912], [0.502, 9.494, 11.446], [2.336, 8.826, 7.315], [7.371, 10.094, 9.387], [1.704, 3.33, 10.019], [7.77, 0.373, 6.418], [4.191, 5.452, 5.946], [8.464, 3.295, 11.926], [1.474, 7.513, 7.792], [4.57, 1.081, 12.141], [8.383, 5.905, 6.239], [7.542, 0.557, 8.013], [5.347, 9.317, 7.766], [9.937, 8.491, 6.029], [5.214, 8.133, 8.88], [2.143, 9.734, 5.954], [3.487, 3.472, 15.247], [0.776, 6.44, 18.68], [4.297, 7.798, 10.119], [9.45, 9.799, 11.394], [5.153, 6.782, 7.965], [8.458, 3.424, 8.104], [3.134, 3.339, 12.187], [2.932, 2.97, 9.019], [1.51, 1.388, 11.838], [5.375, 6.476, 6.368], [7.185, 7.196, 13.466], [8.534, 5.994, 7.864], [5.052, 5.308, 13.695], [9.028, 3.075, 6.606], [6.551, 0.368, 10.57], [9.762, 4.747, 10.026], [8.937, 9.77, 6.119], [2.85, 9.61, 11.022], [9.098, 7.178, 5.492], [3.725, 9.862, 5.513], [1.899, 6.135, 7.012], [8.903, 9.907, 9.881], [8.52, 4.809, 8.975], [6.374, 8.521, 14.152], [2.922, 4.879, 6.773], [5.168, 9.394, 6.137], [10.449, 7.977, 7.484], [8.812, 7.254, 13.093], [0.84, 8.941, 5.25], [6.713, 8.556, 9.475], [9.243, 0.712, 12.152], [8.848, 9.862, 18.948], [1.667, 2.983, 11.608], [6.382, 10.398, 5.704], [2.355, 1.893, 7.966], [2.736, 8.019, 10.609], [4.121, 2.367, 9.907], [8.449, 1.922, 12.878], [8.192, 1.866, 5.91], [4.388, 2.558, 11.507], [2.261, 3.598, 5.981], [1.782, 7.491, 9.385], [8.988, 4.465, 5.755], [9.59, 4.437, 11.612], [6.031, 0.381, 12.121], [3.141, 2.852, 23.973], [6.388, 9.343, 18.458], [1.852, 4.605, 24.343], [7.966, 9.784, 17.029], [0.476, 4.604, 22.874], [-0.646, 9.854, 22.577], [7.134, 6.347, 22.383], [7.128, 9.849, 22.382], [7.374, 9.201, 15.189], [3.138, 9.852, 23.974], [9.677, 8.393, 17.041], [4.607, 6.353, 22.576], [4.292, 8.102, 24.395], [3.286, 4.571, 20.421], [1.88, 9.852, 22.391], [4.752, 8.003, 19.159], [8.504, 4.512, 20.474], [-0.555, 4.558, 19.015], [5.97, 4.594, 20.726], [7.098, 8.101, 24.335], [6.007, 1.017, 20.502], [3.536, 6.43, 18.736], [0.475, 8.105, 22.875], [0.927, 10.034, 18.635], [1.847, 1.102, 24.345], [2.252, 9.879, 20.225], [0.773, 8.16, 20.672], [3.144, 6.352, 23.971], [9.517, 11.226, 16.89], [5.727, 4.603, 22.868], [8.833, 6.344, 18.827], [9.538, 8.105, 24.399], [4.294, 4.602, 24.396], [1.85, 8.105, 24.347], [3.287, 8.096, 20.61], [0.778, 2.759, 18.775], [8.386, 9.852, 23.966], [1.884, 6.356, 22.39], [-0.644, 2.854, 22.577], [4.602, 9.854, 22.578], [3.459, 3.099, 18.307], [8.388, 2.853, 23.967], [7.353, 9.836, 20.338], [4.761, 4.723, 18.967], [4.29, 1.103, 24.398], [2.17, 2.859, 20.235], [7.097, 1.105, 24.331], [9.537, 1.103, 24.395], [-0.574, 8.05, 19.128], [7.262, 4.921, 15.408], [7.1, 4.605, 24.344], [8.487, 8.074, 20.598], [5.72, 1.104, 22.866], [7.13, 2.861, 22.383], [-0.516, 1.121, 19.17], [-0.641, 6.355, 22.582], [9.541, 4.601, 24.397], [3.27, 1.173, 20.166], [0.473, 1.104, 22.873], [8.388, 6.351, 23.969], [0.778, 1.065, 20.757], [6.064, 6.37, 18.834], [5.722, 8.104, 22.865], [5.969, 8.168, 20.771], [2.136, 6.362, 20.238], [9.6, 4.535, 16.953], [0.752, 4.642, 20.666], [1.882, 2.85, 22.392], [7.422, 6.298, 20.3], [4.604, 2.854, 22.578], [7.304, 2.829, 20.257], [8.746, 2.767, 18.686], [1.776, 4.642, 17.005], [0.364, 6.392, 16.201], [3.672, 9.624, 18.642], [5.032, 7.982, 14.771], [5.552, 4.466, 15.307], [1.839, 8.306, 15.965], [8.525, 1.141, 20.596], [9.807, 7.274, 14.282], [4.855, 5.082, 16.807], [8.259, 2.772, 16.336], [6.947, 1.365, 13.008], [1.799, 5.97, 14.625], [2.994, 1.076, 16.811], [6.929, 0.976, 17.061], [1.181, 10.376, 16.252], [0.489, 3.916, 12.227], [5.679, 3.48, 11.665], [0.987, 2.251, 15.817], [6.28, 5.478, 11.815], [2.91, 7.622, 14.064], [2.408, 3.075, 16.536], [9.008, 2.318, 14.307], [2.004, 9.881, 13.615], [6.082, 3.106, 18.633], [5.92, 2.748, 15.411], [4.841, 1.076, 18.288]]}, "run_times": ["melt and quench of 2 cells with the learned potential PET-MAD, 64 runs (170 atoms): 2,316 to 6,025 s each on 4 vCPUs (AMD EPYC, Intel Xeon).", "r²SCAN relaxation, 127 runs (170 atoms): 137 to 1,621 s each on 16 vCPUs (AMD EPYC, Intel Xeon).", "HSE06 single point, 4 runs (170 atoms): 528 to 2,302 s each on 16 vCPUs (AMD EPYC, Intel Xeon)."]}